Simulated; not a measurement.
{"formula": "Mn2GaC", "space_group": "R3m", "property": "relaxed structure and formation energy", "method": {"name": "r²SCAN", "program": "dft", "known_error": "On magnetic metals in our tests, it missed measured formation enthalpies by 0.08 eV per atom and volumes by 2% on average. Its competing phases and elements may have used any of our builds. Put on one zero, their energies agreed within 0.13 meV per atom in nine of ten, but about one magnetic run in fifty ended in another state."}, "notes": ["A learned potential took the relaxation's first steps, and DFT finished it. No distortion of lower symmetry was looked for, except any that an order of spins or orbitals brings, so the crystal may be unstable against one.", "The hull is built from a list of measured and predicted phases of these elements, in the same method. Most of those were relaxed by a learned potential and then loosely by DFT, which in a few left the potential's cell as it was.", "In our tests the cohesive energies of 22 transition metals missed by 0.4 eV per atom on average, and a compound carries its elements' errors in proportion.", "The states at the Fermi level are averaged over about 0.1 eV.", "A label such as Mn1 counts that element's sites, in the structure's order.", "r²SCAN can give a metal moments that are too large, or that the real one lacks, and can choose the wrong order."], "caution": "Some of these results are doubtful; see the notes after them.", "values": {"formation_energy_eV_per_atom": -0.137, "energy_above_hull_meV_per_atom": 36, "cohesive_energy_eV_per_atom": 4.37, "band_gap_eV": 0.0, "states_at_fermi_level_per_eV_per_atom": 0.41, "unenhanced_sommerfeld_coefficient_mJ_per_K2_per_mol_of_atoms": 0.97, "density_g_per_cm3": 7.03, "volume_Å3_per_atom": 11.31, "magnetic_order": "antiferromagnetic", "kind_of_order_is_decided_in_this_method": true, "net_moment_μB_per_formula_unit": 0.0, "dimensions_of_bonding": 3, "is_polar": true, "nearest_neighbours_Å": {"Mn–C": 1.97, "Mn–Ga": 2.66}, "neighbours": {"Mn1": "3 C at 1.97 Å, 3 Ga at 2.66 Å and 9 Mn (3 at 2.73 and 6 at 2.87 Å)", "Mn2": "3 C at 1.99 Å, 3 Ga at 2.66 Å and 9 Mn (3 at 2.73 and 6 at 2.87 Å)", "Ga": "6 Mn at 2.66 Å and 6 Ga at 2.87 Å", "C": "6 Mn (3 at 1.97 and 3 at 1.99 Å) [CMn₆ octahedron, angles 87 to 93°]"}, "lowest_mixture_of_other_formulas": [{"formula": "Mn3GaC", "space_group": "Pm-3m", "share_of_atoms": 0.625, "formation_energy_eV_per_atom": -0.159, "structure_is_from": "the Materials Project"}, {"formula": "MnGa", "space_group": "P4/mmm", "share_of_atoms": 0.25, "formation_energy_eV_per_atom": -0.236, "structure_is_from": "the Materials Project"}, {"formula": "C", "share_of_atoms": 0.125}], "energy_above_that_mixture_meV_per_atom": 21}, "measured": ["Measured on Mn2GaC (P63/mmc): density 6.96 g/cm³ (theoretical density from lattice parameters)."], "structure": {"cell": {"a": 2.874, "c": 18.967}, "sites": [["Mn", "3a", 0, 0, 0], ["Mn", "3a", 0, 0, 0.2193], ["Ga", "3a", 0, 0, 0.4427], ["C", "3a", 0, 0, 0.6103]], "relaxed_in": "r²SCAN", "before_relaxation": {"source": "a calculated one from the Alexandria database", "space_group": "R3m", "cell": {"a": 2.888, "c": 18.524}, "sites": [["Mn", "3a", 0, 0, 0], ["Mn", "3a", 0, 0, 0.2201], ["Ga", "3a", 0, 0, 0.4435], ["C", "3a", 0, 0, 0.6104]]}}, "notes_on_the_results": {"notes": ["Through its 3 C, each Mn shares edges with 3 Mn, and corners with 9 Mn (Mn–C–Mn 93 to 179°). That count leaves out Ga.", "The formation energy is relative to antiferromagnetic δ-Mn (lower in r²SCAN than its usual form), α-Ga and graphite.", "The crystal lies 36 meV per atom above another structure of this formula, one built by analogy with a form of Cr₂GaC, in space group P6_3/mmc. That structure has a formation energy of −0.173 eV per atom and 11.3 Å³ per atom, and is listed with 8 atoms in its primitive cell. On its own mesh of k-points, that structure's gap is zero in r²SCAN."]}, "run_times": {"relaxation_and_ground_state": ["The learned potential PET-OMat, first guess at the structure, which DFT may not use (4 atoms): 11 s on 4 vCPUs (AMD EPYC).", "r²SCAN single point, 13 runs: from 8 s (4 atoms, 256 k-points, spin-polarised) to 16 s (8 atoms, 512 k-points, spin-polarised, light settings) on 4 vCPUs (Intel Xeon), summing to 2.9 min.", "r²SCAN single point, 9 runs (spin-polarised): from 8 s (8 atoms, 484 k-points, light settings) to 35 s (16 atoms, 400 k-points, light settings) on 16 vCPUs (AMD EPYC), summing to 2.0 min.", "r²SCAN relaxation, 2 runs (4 atoms, 1,024 k-points, spin-polarised): 26 s (5 steps) and 30 s (7 steps) on 4 vCPUs (Intel Xeon).", "r²SCAN relaxation, 4 runs (spin-polarised): from 10 s (8 atoms, 484 k-points, 6 steps) to 29 s (4 atoms, 6,125 k-points, 6 steps) on 16 vCPUs (AMD EPYC), summing to 85 s.", "r²SCAN single point with band energies (8 atoms, 2,888 k-points, bands at 266 k-points, spin-polarised): 24 s on 16 vCPUs (AMD EPYC).", "Together these used 78 vCPU-minutes."]}}